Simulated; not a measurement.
{"formula": "Hg2Se2Br", "space_group": "P-1", "property": "Bader charges", "method": {"name": "r²SCAN+rVV10, with Bader's analysis of the density", "program": "our DFT code", "known_error": "In our tests on over 100 crystals, our DFT code's and VASP's mean charges of an element differed by 0.01 e in the median, and by about 0.3 e at most, in perchlorates, where our DFT code's match a calculation with all the electrons."}, "notes": ["Sites are numbered by element in the order of the structure's list, and are given only where an element's atoms differ by 0.05 e or more.", "A Bader charge is not an oxidation state: in a salt it's usually smaller, and in an alloy it also counts how the atoms share the space.", "Our own script averages the atoms' charges, and gives any maximum of the density on a bond between two like atoms of a non-metal or metalloid to those atoms.", "The values leave out spin–orbit coupling.", "The remaining notes are on the crystal's structure and ground state.", "Without spin–orbit coupling, a narrow gap in r²SCAN+rVV10 of a compound of Sb, Te, Hg or Tl can be too wide as well as too narrow."], "values": {"mean_charges_e": {"Hg": 0.48, "Se": -0.21, "Br": -0.55}, "charges_of_unlike_sites_e": {"Se1": -0.35, "Se2": -0.06}, "mean_basin_volumes_Å3": {"Hg": 25.2, "Se": 27.6, "Br": 34.0}}, "structure": {"cell": {"a": 6.336, "b": 6.8, "c": 7.662, "alpha": 94.01, "beta": 113.19, "gamma": 109.09}, "sites": [["Hg", "2i", 0.0803, 0.2826, 0.1099], ["Hg", "2i", 0.2967, 0.2545, 0.7278], ["Se", "2i", 0.104, 0.9096, 0.2498], ["Se", "2i", 0.387, 0.6053, 0.407], ["Br", "2i", 0.356, 0.718, 0.8608]], "relaxed_in": "r²SCAN+rVV10", "starting_structure": "a calculated one from the Alexandria database"}, "ground_state": {"method": "r²SCAN+rVV10", "program": "our DFT code", "energy_above_hull_meV_per_atom": 47, "magnetic_order": "none"}, "run_times": {"this_property": ["Our DFT code, r²SCAN+rVV10 single point with Bader charges (10 atoms, 150 k-points): 21 s on 16 vCPUs (Intel Xeon)."]}}